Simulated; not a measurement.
{"formula": "Tl3U2NpTe6", "space_group": "C2/m", "property": "magnetic ordering temperature, exchange couplings and magnons", "method": {"name": "r²SCAN+rVV10 fit to collinear orders' energies, with a classical Monte Carlo", "program": "The DFT code and UppASD 6.0.2", "known_error": "Our tests had too few crystals with such spins to give its error."}, "notes": ["The couplings are from the energies of collinear orders, with the relaxed crystal held. 23 runs were made, in cells of up to 24 atoms. The k-meshes have 24 to 45 points.", "The Curie–Weiss temperature is much rougher than an ordering temperature, and can have the wrong sign where couplings compete.", "The remaining notes are on the crystal's structure and ground state.", "A partly filled 5f shell has several states in r²SCAN, and a calculation can end in one that is up to 0.1 eV per atom above the lowest, with another gap and another ranking of the magnetic orders.", "The ground state's moments on uranium and neptunium are the spins alone, without the orbital moments that spin–orbit coupling brings. The real moments on uranium and neptunium, and their order, may be quite different, or they may vanish.", "The ground state's band edges weren't searched for again with spin–orbit coupling, so its gap with that may be too wide. The ground state's two gaps alone don't show whether spin–orbit coupling has inverted the bands.", "With spin–orbit coupling a gap in r²SCAN+rVV10 is usually too narrow, unless the bands are inverted, so it needn't be nearer the real one than the gap without.", "r²SCAN+rVV10 can choose the wrong magnetic order, or give one to a crystal that really has none."], "caution": "Some of these results are doubtful; see the notes after them.", "structure": {"cell": {"a": 7.787, "b": 13.475, "c": 8.545, "beta": 107.61}, "sites": [["Tl", "2a", 0, 0, 0], ["Tl", "4g", 0, 0.3328, 0], ["U", "4h", 0, 0.1663, 0.5], ["Np", "2d", 0, 0.5, 0.5], ["Te", "4i", 0.2406, 0, 0.7224], ["Te", "8j", 0.2407, 0.3334, 0.7218]], "relaxed_in": "r²SCAN+rVV10", "starting_structure": "a calculated one from the Alexandria database"}, "values": {"neel_temperature_K": null}, "ground_state": {"method": "r²SCAN+rVV10", "program": "dft", "energy_above_hull_meV_per_atom": 0, "magnetic_order": "antiferromagnetic"}, "notes_on_the_results": {"notes": ["The fit is too poor for any of the figures below to be given as a value. Such a misfit comes from couplings of more than two spins, from orbitals that are filled differently in different orders, or from longer couplings than could be fitted.", "They are fitted to E = −Σ J e·e over pairs of unit vectors, so a positive J favours parallel spins. There are 8 couplings, out to 8.5 Å, which take in those of longer bonds. Of the couplings, 5 are too small to tell from none, and taken as none. The fit has no separate term for 4 bonds within that reach, the shortest at 7.79 Å, so their couplings are either missing or taken in by others. The fit misses the energies by 14 meV per spin, where those energies span 99 meV per spin. The spins are U 3.0 and Np 4.0 μB, by the orders' net moments. Spin–orbit coupling is left out, and the functional describes the f moments of Np and U badly, so what follows may be far from the truth.", "The chief couplings in meV, each with the first atom's number of such neighbours: U–Np +26.1 (1 at 4.49 Å), −8.4 (2 at 4.49 Å); U–U +27.2 (2 at 4.50 Å).", "All of one atom's couplings add up to: U +63.6, Np +18.5 meV.", "Cooled in UppASD, the model ends in a spiral or canted state, 0.99 meV per spin below this order. That gain is 3.9% of the cooled state's energy. In that state the U–Np pairs at 4.49 Å that are parallel in this order have a mean cosine of +0.43, and the U–U pairs at 4.50 Å that are parallel in this order have a mean cosine of +0.80. The gain is under twice what the fit misses its own energies by, so it doesn't show which state is really lower.", "In a classical Monte Carlo (UppASD) it is disordered even at a twenty-fifth of the 222 K of mean field, so no ordering temperature or magnons are given. The Curie–Weiss temperature is +162 K for these classical spins.", "With the same couplings, quantum spins that all had one S would have mean-field and Curie–Weiss temperatures (S + 1)/S times as large as these classical ones. But the model's moments differ in size, and if the real spins do too, no such factor holds.", "The remaining notes are on the crystal's structure and ground state.", "In r²SCAN+rVV10, a gap as narrow as this crystal's is often half the real one, or less."]}, "run_times": {"this_property": ["r²SCAN+rVV10 single point, 23 runs (spin-polarised): from 53 s (12 atoms, 45 k-points) to 44 min (24 atoms, 24 k-points) on 16 vCPUs, summing to 5.8 h.", "r²SCAN+rVV10 single point, with its SCF unconverged (24 atoms, 24 k-points, spin-polarised): 11 min on 16 vCPUs (Intel Xeon).", "UppASD, classical Heisenberg Monte Carlo temperature scan with the model's ground state (6 spins and 16 couplings per cell, supercells of some thousands of spins): 30 s on 16 vCPUs (Intel Xeon).", "Together these used 96 vCPU-hours."]}}